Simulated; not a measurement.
{"step": "Co(tmeda)Cl2* → Co(CH3N(CH3)CH2CHN(CH3)CH3)Cl2* + H*", "covered_by": "Cl*, 12 in the cell, or 8.1 a nm²", "abbreviations": {"tmeda": "tetramethylethylenediamine, C6H16N2"}, "face": "CoSi₂(111)", "about": "Part of a network of reactions for the thermal atomic layer deposition of CoSi2 on itself. The slab was cut from the crystal at rev-vdW-DF2's lattice (a = 5.349 Å), and is 10.7 Å thick, with its lowest 50% of atoms held and Si outermost. In rev-vdW-DF2 it had the lowest surface energy of 18 endings of 9 low-index faces that aren't polar, each in its smallest cell, at chemical potentials midway between those of the film's equilibria with its two neighbouring solids. In rev-vdW-DF2's tests of this slab with Cl, CO and an adatom, a finer k-mesh than the energies' moved an energy of adsorption by up to 0.02 eV (1.6%), a wider cell (where the site was the same) by 0.01 eV (1.2%), and more held layers by 0.09 eV (7.5%), where the percentages are of those energies' mean size.", "method": "Plane-wave PAW DFT in our DFT code. rev-vdW-DF2 made the structures and vibrations, from starts that learned potentials proposed, and r²SCAN+rVV10, optB88-vdW and RPBE are single points on those structures. optB88-vdW is close kin to rev-vdW-DF2, so their agreement shows little. RPBE has no dispersion, so it binds large fragments too weakly, to the slab and to each other. A star marks what is adsorbed. Energies are electronic, with no zero-point energy unless they say so. PET-MAD ran with D3 dispersion. The slab is Co48Si96, with its lowest 72 atoms held, in a cell of 1.49 nm² by 32.5 Å, with a dipole correction. Its k-mesh is 2×2 shifted for structures and 3×3 shifted for energies, which are extrapolated from a Gaussian smearing of 0.2 eV. Each energy had a search for lower electronic states. rev-vdW-DF2's also tested for a magnet, and the other methods have spin only where it found one. In a bond or a structure the slab's atoms are marked (s) and the layer's (l), and z is from the slab's highest atom under the layer alone. Atoms count as bonded within 1.22 times the sum of their covalent radii plus 0.1 Å, and hollows of different stacking aren't told apart. Wavenumbers are with the slab held still, so by the reduced mass the stretch of a bond to one of its atoms is too low, by up to about half where that atom is much the lighter. The layer is held still too, so the stretch of a heavy atom's bond to one of its light atoms can be several times too low. The layer's copies are spectators, and whatever the equation names is added to them. Every structure has that same count, which stay whole on the slab but are arranged anew, and its energy is taken against the layer alone, as its own search arranged it, which needn't be the lowest way. What is added can squeeze the spectators into the rest of a small cell, which can cost more than on a wide face at this coverage. Only a metal atom that is added, bare or in a complex, may bond to spectators, and not if one of its ligands is their like. Any other bond to one counts as another species, and so as another step. Whether such a layer would form, or last at a process's temperature, isn't tested here. Each reactant and product is at its lowest found, in a cell of its own with the whole layer. But Co(tmeda)Cl2* was sought by landing the free molecule, so a lower form may lie behind a barrier. A path may pass through such a form, and the values still count from the given one.", "the_layer_alone_in_rev-vdW-DF2": {"copies_by_their_bonds": {"Cl to 1 Si": 12}, "it_rebuilds_the_face": "It moves atoms of the slab by up to about 0.9 Å."}, "search": "The learned potential PET-MAD began 18 scans and 40 guesses with the bonds half made, tried tops in 112 further arrangements of the spectators, and refined the lowest. Another search began from a low pose of Co(tmeda)Cl2* that DFT had relaxed. DFT tried only the lowest few paths, and a lower one may exist. Moves between sites, of the spectators too, are taken to be faster than the step.", "known_errors": ["Against 15 barriers of small molecules on Ru, Rh, Ir and NiAl, derived from measurements (three are those of functionals that match molecular beams, one of them RPBE), the mean absolute error was 0.41 eV (46% of the mean size) in rev-vdW-DF2, 0.50 (55%) in r²SCAN+rVV10, 0.35 (39%) in optB88-vdW and 0.16 (18%) in RPBE. On average rev-vdW-DF2 put the 7 from the gas 0.56 eV (77%) too low, the 5 splittings on the surface 0.29 eV (31%) too low and the 3 recombinations 0.28 eV (22%) too high. In rev-vdW-DF2, 29 differences between them of over 0.2 eV (0.87 on average) were 58% off, and 86% had the right sign. So rev-vdW-DF2 missed our pass mark (0.2 eV and 25%, with differences under 50% off and 85% right in sign). RPBE met it. Trends between faces are barely tested. No measured case had a halogen, a precursor or a large ligand, or was on Mo or a silicide.", "In all 26 whole reactions that were checked against tabulated enthalpies (of metal halides, carbonyls and RuO₄), all four methods put the way from the gaseous precursor to the film too far uphill, by a mean 1.6 to 1.9 eV a molecule (47% to 57% of the mean size). Their spread doesn't show this error, and how it's shared among the steps is unknown.", "That check is of clean faces. Among spectators only two values were checked, water's binding among O on Ru and CO's barrier to burning among O on Rh (with 0.44 of a layer, against the measured 0.5), and the mean absolute error was 0.18 eV (20% of the mean size) in rev-vdW-DF2, 0.33 (37%) in r²SCAN+rVV10, 0.18 (21%) in optB88-vdW and 0.27 (30%) in RPBE. These are too few for a pass.", "A lower arrangement may exist. A fragment that is no step's reactant has seldom had such a start.", "Of 161 random states and tops on covered faces, a search twice as long from another seed found one lower by over 0.1 eV for 29 (18%), by 1.12 eV at most, and only a higher one for 25. It found one for 1 of the 2 that had none.", "In 14 random cases with no spin in the narrower cells, VASP's r²SCAN+rVV10 gave the saddles' heights over their two ends within 0.008 eV of this program's on average (1.0% of their mean size), and 0.04 eV at worst."], "outcome": "The top is a saddle that was converged on DFT's forces, with a negative curvature along its mode. DFT relaxations from its two sides gave the structures before and after it. Those could stop at 0.05 eV/Å, so either may be a shelf and no true minimum.", "top_above_the_reactants_eV": {"covered": {"rev-vdW-DF2": 2.35, "r²SCAN+rVV10": 2.45, "optB88-vdW": 2.33, "RPBE": 3.33, "range": "1.00 eV, 38% of their mean size (0.12 eV without RPBE)"}}, "top_above_the_free_molecule_eV": {"covered": {"rev-vdW-DF2": 1.38, "r²SCAN+rVV10": 1.54, "optB88-vdW": 1.19, "RPBE": 3.2, "range": "2.01 eV, 110% of their mean size (0.35 eV without RPBE)", "signs": "agree"}}, "rates": {"about": "By transition-state theory, at kT/h over the highest in free energy of the top and the two sides, with no tunnelling, diffusion or count of equivalent paths. Where two fragments meet, a constant is per site, and is to be multiplied by both coverages. The adsorbate's atoms vibrate harmonically on a rigid slab, with imaginary modes and those under 50 cm⁻¹ raised to that, which understates the entropy of what is loosely bound. They leave out the layer's own vibrations and the entropy of its arrangements. The products apart have no energy here, so no rise to them is counted.", "°C": [200, 300, 400], "forward": {"rev-vdW-DF2_zero_point_change_to_the_top_eV": -0.17, "rev-vdW-DF2_prefactor_over_the_top_at_300_°C_per_s": "3.4e+12", "log10_rate_constant_per_s": {"rev-vdW-DF2": [-10.8, -6.7, -3.8], "r²SCAN+rVV10": [-11.8, -7.5, -4.5], "optB88-vdW": [-10.6, -6.5, -3.6], "RPBE": [-21.2, -15.2, -11.0], "range": [10.6, 8.7, 7.4], "range_without_RPBE": [1.2, 1.0, 0.9]}}, "from_the_gas": {"about": "Of an ideal gas that is trapped at every collision, and then either leaves or takes this step, on 15 sites a nm². It assumes a free way to where the path begins, which may be a ready hole in the layer, so the real chance may be orders of magnitude lower.", "collisions_per_site_and_s_at_10_Pa": [5100.0, 4700.0, 4300.0], "log10_chance_per_collision_if_the_way_in_is_free": {"rev-vdW-DF2": [-19.6, -17.1, -15.2], "r²SCAN+rVV10": [-21.3, -18.5, -16.4], "optB88-vdW": [-17.6, -15.4, -13.8], "RPBE": [-39.0, -33.1, -28.8], "range": [21.4, 17.7, 15.0], "range_without_RPBE": [3.7, 3.1, 2.6]}}}, "in_rev-vdW-DF2": {"apart": {"Co(tmeda)Cl2*": "it lies clear of the slab"}, "along_the_path": {"before": {"eV_against_the_top_on_the_structures_mesh": -1.99, "parting_C11–H13_Å": 1.1, "bonded": "it lies clear of the slab"}, "top": {"eV_against_the_top_on_the_structures_mesh": 0.0, "parting_C11–H13_Å": 1.66, "bonded": "H to 1 Si"}, "after": {"eV_against_the_top_on_the_structures_mesh": -0.49, "parting_C11–H13_Å": 2.74, "bonded": "H to 1 Si"}}, "at_the_top": {"bonds_to_the_slab_Å": {"H13–Si(s)": [1.67]}, "own_bonds_Å": {"Co1–N6": 2.2, "C2–N6": 1.48, "N6–C7": 1.48, "N6–C11": 1.38, "C11–C14": 1.51, "Co1–N17": 2.06, "C14–N17": 1.5, "N17–C18": 1.49, "N17–C22": 1.48, "Co1–Cl26": 2.16, "Co1–Cl27": 2.15}, "bader_charge_e": 0.2, "bader_charges_e": {"Co1": 1.03, "C2": 0.29, "N6": -1.06, "C7": 0.3, "C11": 0.36, "C14": 0.29, "N17": -0.96, "C18": 0.29, "C22": 0.3, "Cl26": -0.55, "Cl27": -0.55}, "work_function_eV": {"the_layer_alone": 5.96, "with_it": 5.57}, "moment_of_the_cell_μB": 3.01, "wavenumbers_cm-1": "753i 22 33 41 54 67 78 92 97 103 126 132 174 182 201 220 229 235 243 272 279 302 344 352 396 427 427 445 471 552 636 760 798 844 890 923 969 990 1000 1034 1073 1079 1113 1118 1136 1164 1190 1223 1248 1283 1309 1349 1386 1391 1397 1412 1424 1425 1428 1432 1437 1441 1448 1452 1457 1476 2930 2936 2962 2966 3004 3022 3025 3040 3050 3053 3057 3062 3070 3077 3084", "to_the_nearest_spectators_Å": ["H15–Cl(l) 2.55", "H5–Cl(l) 2.59", "H15–Cl(l) 2.60"]}}, "notes": ["Co(tmeda)Cl2* is bound differently on the clean face (Co to 1 Co and 2 Si; N to 1 Si; Cl to 1 Si (×2)), so the two faces' values are of unlike states.", "The clean face's top is no saddle.", "The two faces' tops are bound in unlike ways, so their difference includes a change of path."], "doubts": ["Some of these results are doubtful; see the notes after them."], "notes_on_the_results": {"doubts": ["Co(tmeda)Cl2*, with the layer, moves an atom of the slab by about 0.95 Å, so it doesn't simply lie on the face as that was cut.", "In rev-vdW-DF2 2 of 6 starts of Co(tmeda)Cl2* on the clean face didn't stay as they were. The lowest of those became Co(tmeda)Cl* + Cl*, 0.12 eV above the given state, which may be short-lived.", "The top, with the layer, moves an atom of the slab by about 1.42 Å, so it doesn't simply lie on the face as that was cut."]}, "run_times": ["a search for a fragment's layers with the learned potential PET-MAD (168 atoms): 7,749 s on 16 vCPUs (AMD EPYC).", "anneals by molecular dynamics, and relaxations with a learned potential, and not DFT (156 atoms): 83 s on one shared H100.", "relaxations with a learned potential, and not DFT (156 atoms): 1 s on one shared H100.", "rev-vdW-DF2 relaxation of a slab in our DFT code, 5 runs (156 atoms): 94 to 320 s each on 16 vCPUs (AMD EPYC, Intel Xeon).", "rev-vdW-DF2 single point on a slab in our DFT code, with a search for lower electronic states, 3 runs (156 atoms): 71 to 871 s each on 16 vCPUs (AMD EPYC, Intel Xeon).", "a search for a fragment's poses with the learned potential PET-MAD (171 atoms): 2,163 s on 16 vCPUs (Intel Xeon).", "a search for a step's saddles with the learned potential PET-MAD, 3 runs (171 to 183 atoms): 4,662 to 6,410 s each on 16 vCPUs (AMD EPYC, Intel Xeon).", "a search for a fragment's poses among spectators with the learned potential PET-MAD (183 atoms): 1,728 s on 16 vCPUs (Intel Xeon).", "rev-vdW-DF2 search for a saddle and its ends in our DFT code, with the learned potential PET-MAD choosing the steps, 2 runs (183 atoms): 6,283 to 10,113 s each on 16 vCPUs (Intel Xeon).", "r²SCAN+rVV10 single point on a slab in our DFT code, with a search for lower electronic states (156 atoms): 331 s on 16 vCPUs (AMD EPYC).", "optB88-vdW single point on a slab in our DFT code, with a search for lower electronic states (156 atoms): 120 s on 16 vCPUs (AMD EPYC).", "RPBE single point on a slab in our DFT code, with a search for lower electronic states (156 atoms): 96 s on 16 vCPUs (AMD EPYC).", "rev-vdW-DF2 single point on a slab in our DFT code, with a search for lower electronic states (183 atoms): 652 s on 32 vCPUs (Intel Xeon).", "r²SCAN+rVV10 single point on a slab in our DFT code, with a search for lower electronic states (183 atoms): 496 s on 32 vCPUs (AMD EPYC).", "optB88-vdW single point on a slab in our DFT code, with a search for lower electronic states (183 atoms): 1,284 s on 32 vCPUs (Intel Xeon).", "RPBE single point on a slab in our DFT code, with a search for lower electronic states (183 atoms): 661 s on 32 vCPUs (Intel Xeon).", "rev-vdW-DF2 force constants of an adsorbate by finite differences in our DFT code, 5 runs (183 atoms): 2,582 to 5,374 s each on 16 vCPUs (AMD EPYC, Intel Xeon)."]}